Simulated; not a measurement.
{"formula": "V2CuAl", "space_group": "P4/mmm", "property": "electric field gradients and quadrupole couplings", "method": {"name": "r²SCAN", "program": "dft", "known_error": "In our tests on 74 crystals, none a known magnet or with a U, 83 quadrupole couplings lay typically 10% from the measured ones, but small ones can be far off, and in four salts with nearly degenerate d orbitals Fe's Mössbauer splittings were mostly 1.6 to 3 times too large."}, "notes": ["The gradients are for atoms at rest. Vzz is the tensor's principal value of largest size. A coupling is the size of eQVzz/h, for the isotope's tabulated quadrupole moment Q (Stone, IAEA, INDC(NDS)-0833, 2021).", "The gradients are those of the magnetic state, whose order, uneven filling of the orbitals or slight distortion can give a site a gradient or an asymmetry that the structure's symmetry forbids. Where it makes a site's atoms differ, the largest is given. An NQR line leaves out the hyperfine field of that order, which would split it.", "The remaining notes are on the crystal's structure and ground state.", "r²SCAN can give a metal moments that are too large, or that the real one lacks, and can choose the wrong order."], "caution": "Some of these results are doubtful; see the notes after them.", "structure": {"cell": {"a": 3.6, "c": 4.163}, "sites": [["V", "2e", 0, 0.5, 0.5], ["Cu", "1a", 0, 0, 0], ["Al", "1c", 0.5, 0.5, 0]], "relaxed_in": "r²SCAN", "starting_structure": "a calculated one from the Alexandria database"}, "values": {"sites": {"V": {"Vzz_1e21_V_per_m2": -0.79, "asymmetry": 0.19, "isotope": "51V", "quadrupole_coupling_size_MHz": 0.99, "highest_NQR_line_MHz": 0.211}, "Cu": {"Vzz_1e21_V_per_m2": -5.33, "asymmetry": 0.0, "Vzz_axis": "along c", "isotope": "63Cu", "quadrupole_coupling_size_MHz": 28.3, "highest_NQR_line_MHz": 14.2}, "Al": {"Vzz_1e21_V_per_m2": -2.18, "asymmetry": 0.0, "isotope": "27Al", "quadrupole_coupling_size_MHz": 7.74, "highest_NQR_line_MHz": 2.32}}}, "ground_state": {"method": "r²SCAN", "program": "dft", "energy_above_hull_meV_per_atom": 17, "magnetic_order": "antiferromagnetic"}, "notes_on_the_results": {"notes": ["By Löwdin's projections, Cu's d orbitals hold 9.66 electrons, and dxy + dx²−y² − (dxz + dyz)/2 − dz² is +0.01, with z along the axis of Vzz. These counts move charge from anions to cations, so they compare only between sites with like neighbours, and to about 0.03 electron. A positive imbalance makes Vzz more positive, but uneven p orbitals, which aren't counted, often outweigh it.", "At V and Al, a coarser mesh of k-points may change the gradient by up to a quarter, or by 0.04 × 10²¹ V/m² where it is small."]}, "run_times": {"this_property": ["r²SCAN single point with electric field gradients, 2 runs (8 atoms, spin-polarised): 20 s (1,690 k-points) and 29 s (3,584 k-points) on 16 vCPUs (AMD EPYC).", "r²SCAN single point (8 atoms, 784 k-points, spin-polarised): 65 s on 4 vCPUs (Intel Xeon).", "Together these used 17 vCPU-minutes."]}}